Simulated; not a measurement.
{"formula": "V6RuIr5", "space_group": "Cmmm", "property": "electric field gradients and quadrupole couplings", "method": {"name": "r²SCAN", "program": "dft", "known_error": "These runs use the DFT code's usual PAW data, as the ground state did."}, "notes": ["The gradients are for atoms at rest. Vzz is the tensor's principal value of largest size. A coupling is the size of eQVzz/h, for the isotope's tabulated quadrupole moment Q (Stone, IAEA, INDC(NDS)-0833, 2021). A site's number counts its element's sites in the structure's order.", "Spin–orbit coupling is left out, which can move the gradients at and beside Ir. In our tests it moved some heavy elements' by next to nothing, and Bi's in Bi₂Se₃ by over half.", "The gradients are those of the magnetic state, whose order, uneven filling of the orbitals or slight distortion can give a site a gradient or an asymmetry that the structure's symmetry forbids. Where it makes a site's atoms differ, the largest is given. An NQR line leaves out the hyperfine field of that order, which would split it.", "The remaining notes are on the crystal's structure and ground state.", "r²SCAN can give a metal moments that are too large, or that the real one lacks, and can choose the wrong order."], "caution": "The crystal's structure or ground state is in some doubt; see the notes after the results.", "structure": {"cell": {"a": 3.913, "b": 11.743, "c": 7.163}, "sites": [["V", "4k", 0, 0, 0.2464], ["V", "8n", 0, 0.3335, 0.2491], ["Ru", "2b", 0.5, 0, 0], ["Ir", "2c", 0.5, 0, 0.5], ["Ir", "4i", 0, 0.1671, 0], ["Ir", "4j", 0, 0.1665, 0.5]], "relaxed_in": "r²SCAN", "starting_structure": "a calculated one from the Alexandria database"}, "values": {"sites": {"V1": {"Vzz_1e21_V_per_m2": null}, "V2": {"Vzz_1e21_V_per_m2": 1.46, "asymmetry": 0.11, "isotope": "51V", "quadrupole_coupling_size_MHz": 1.83, "highest_NQR_line_MHz": 0.392}, "Ru": {"Vzz_1e21_V_per_m2": 6.24, "asymmetry": 0.24, "isotope": "101Ru", "quadrupole_coupling_size_MHz": 69.4, "highest_NQR_line_MHz": 20.6}, "Ir1": {"Vzz_1e21_V_per_m2": 10.6, "asymmetry": 0.12, "Vzz_axis": "along c", "isotope": "191Ir", "quadrupole_coupling_size_MHz": 209, "highest_NQR_line_MHz": 105}, "Ir2": {"Vzz_1e21_V_per_m2": 11.7, "asymmetry": 0.15, "Vzz_axis": "along c", "isotope": "191Ir", "quadrupole_coupling_size_MHz": 232, "highest_NQR_line_MHz": 116}, "Ir3": {"Vzz_1e21_V_per_m2": 11.7, "asymmetry": 0.07, "Vzz_axis": "along c", "isotope": "191Ir", "quadrupole_coupling_size_MHz": 231, "highest_NQR_line_MHz": 116}}}, "ground_state": {"method": "r²SCAN", "program": "dft", "energy_above_hull_meV_per_atom": 64, "magnetic_order": "antiferromagnetic", "kind_of_order_is_decided_in_this_method": false}, "notes_on_the_results": {"notes": ["In 10²¹ V/m², Vzz comes out as −0.07 (asymmetry 0.32) at V1. That isn't given as a value, since it changes much with the k-points.", "By Löwdin's projections in the DFT code, Ir1's d orbitals hold 7.95 electrons, and dxy + dx²−y² − (dxz + dyz)/2 − dz² is −0.04, with z along the axis of Vzz; Ir2's d orbitals hold 7.94 electrons, and dxy + dx²−y² − (dxz + dyz)/2 − dz² is −0.02, with z along the axis of Vzz; Ir3's d orbitals hold 7.96 electrons, and dxy + dx²−y² − (dxz + dyz)/2 − dz² is −0.03, with z along the axis of Vzz. These counts move charge from anions to cations, so they compare only between sites with like neighbours, and to about 0.03 electron. A positive imbalance makes Vzz more positive, but uneven p orbitals, which aren't counted, often outweigh it.", "The gradient at Ir1, Ir2 and Ir3 is less sure than the known error says.", "At V2 and Ru, a coarser mesh of k-points may change the gradient by up to a quarter, or by 0.04 × 10²¹ V/m² where it is small.", "The remaining notes are on the crystal's structure and ground state.", "The magnetic order is undecided, since the lowest states are too close to rank with confidence."]}, "run_times": {"this_property": ["r²SCAN single point with electric field gradients (24 atoms, 576 k-points, spin-polarised): 5.7 min on 16 vCPUs (Intel Xeon).", "r²SCAN single point with electric field gradients on a coarser k-mesh as a check (24 atoms, 270 k-points, spin-polarised): 99 s on 16 vCPUs (Intel Xeon).", "r²SCAN single point (24 atoms, 320 k-points, spin-polarised): 2.7 min on 16 vCPUs (Intel Xeon).", "Together these used 2.7 vCPU-hours."]}}